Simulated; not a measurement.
{"formula": "Ca2Ni12P7", "space_group": "P-6", "property": "surface energy and work function", "of": {"face": "(1 0 -1 0)", "terminations": ["NiP, with Ni at 0.17 Å beneath it as cut", "Ni, with P at 0.17 Å and Ca at 0.46 Å beneath it as cut"]}, "method": {"name": "r²SCAN on a slab", "program": "dft", "known_error": "In our r²SCAN tests, work functions were 0.2 eV too low on average and up to 0.7 (37 faces of 16 crystals), and five elements' mean surface energies within 21% of measurement; compounds' are untested."}, "notes": ["The slab has no spin, so any moment that Ni would take up at the face is left out.", "The surface stress is rough: in our test on one face of a metal, it went from 0.8 to 1.9 N/m with the mesh and the thickness.", "The cut breaks 21.3 Ni–Ni (2.62 to 2.82 Å), 18.2 Ni–P (2.14 to 2.56 Å) and 6.1 Ca–P (2.85 Å) bonds per nm², for the two new faces together.", "The slab's two sides differ, so its energy and stress are their means, and any pair of numbers is in the order of the terminations.", "The slab is bare and stoichiometric. A learned potential (PET-OMat) chose its cut and starting positions, from which r²SCAN relaxed it, with its middle held. A reconstruction may have been missed, and no other thickness was tried."], "values": {"mean_surface_energy_J_per_m2": 1.16, "work_function_eV": [4.92, 3.65], "mean_tensile_surface_stress_averaged_over_directions_N_per_m": 0.9, "outer_atoms_move_out_from_slab_middle_A": [{"Ni": -0.29, "P": 0.01}, {"Ni": -0.25}]}, "structure": {"cell": {"a": 9.007, "c": 3.651}, "sites": [["Ca", "1a", 0, 0, 0], ["Ca", "1d", "1/3", "2/3", 0.5], ["Ni", "3j", 0.0989, 0.393, 0], ["Ni", "3j", 0.3929, 0.2118, 0], ["Ni", "3k", 0.0466, 0.7627, 0.5], ["Ni", "3k", 0.5472, 0.1201, 0.5], ["P", "1e", "2/3", "1/3", 0], ["P", "3j", 0.0744, 0.6294, 0], ["P", "3k", 0.2643, 0.038, 0.5]], "relaxed_in": "r²SCAN", "starting_structure": "a calculated one from the Materials Cloud three-dimensional crystals database, as copied in the data set Massive Atomic Diversity", "slab": {"atoms": 42, "thickness_A": 15.6, "surface_cell": {"a": 3.65, "b": 9.01, "gamma": 90.0}}}, "ground_state": {"method": "r²SCAN", "program": "dft", "energy_above_hull_meV_per_atom": 17, "magnetic_order": "none"}, "run_times": {"this_property": ["The learned potential PET-OMat, first guess at the structure, which DFT may not use (21 atoms): 10 s on 4 vCPUs (AMD EPYC).", "The learned potential PET-OMat, screening and relaxations of candidate slabs, 4 runs: from 35 s (at most 112 atoms, 1 face) to 4.5 min (at most 112 atoms, 10 faces) on 16 vCPUs, summing to 7.6 min.", "r²SCAN relaxation in a fixed cell, 4 runs (cell with vacuum): from 39 s (42 atoms, 40 k-points, 5 steps) to 5.1 min (63 atoms, 30 k-points, 5 steps) on 16 vCPUs, summing to 11 min.", "r²SCAN single point, 7 runs: from 15 s (21 atoms, 648 k-points) to 4.8 min (63 atoms, 60 k-points, cell with vacuum) on 16 vCPUs, summing to 13 min.", "Together these used 8.5 vCPU-hours.", "These runs were for 4 cuts of its faces together."]}}